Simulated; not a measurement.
{"material": "amorphous Si₆₁Ca₃₉ oxide", "family": "silicate glasses and oxynitrides", "design": {"base": "Si", "second": "Ca", "second_percent": 39, "third": null, "third_percent": 0, "fourth": null, "fourth_percent": 0, "nitrogen": 0}, "nominal_atomic_percent": {"Ca": 14.94, "O": 61.69, "Si": 23.37}, "method": "One cell of this glass, which learned potentials quenched from the melt and DFT then relaxed. One cell's values scatter about the glass's. Springs kept the hot anions from pairing. So fast a quench leaves more disorder than a real glass has, and the composition may really crystallise or unmix. VASP then calculated the cells in r²SCAN+rVV10 at one k-point, without spin. A cell counts as relaxed if no force is over 0.15 eV/Å. A learned potential proposes how the ions follow a strain or a field, and directions in which it slides are pinned. That can leave one cell's modulus a fifth too high. The moduli are Voigt's averages, an upper bound. Neighbours are counted within 1.32 times the cation's usual distance to its three nearest anions, and their means are over the cations. The mean bond length averages each kind of bond's median. The formation energy is from the elements' crystals and molecules, whose runs had their own cutoff and k-meshes, with no correction. The electrons' responses are plain r²SCAN's. The spectrum is of independent electrons on a finer mesh, with the empty bands raised by HSE06's shift. Tauc's line is fitted where α is 30,000 to 200,000 per cm, and no gap is given where it ends well below the cells' lowest transitions. The index is at 633 nm, from ε∞ in a finite field, with that spectrum's dispersion.", "check_against_measurements": {"summary": "Against measurements on dense films and bulk glasses of oxides and oxynitrides, this method's mean error, and its root-mean-square error in a change, were: density 1% low and 5% (45 cases); Young's modulus 18% low and 21% (29 cases); index 1% high and 3% (34 cases); dielectric constant κ 3% low and 37% (76 cases); Tauc gap 13% low and 23% (31 cases, and 1 with no value). Over amorphous materials of all sorts, they were 1% high and 2% for 50 bond lengths, and 1% high and 13% for 53 coordination numbers. No formation energy or thermal conductivity was compared.", "properties": {"density": {"bar": "met", "least_change_taken_as_resolved": "12%"}, "Young's modulus": {"bar": "missed, with an error in a change of 21% (23% among films), against a bar of 11% and 64% for predicting no change", "least_change_taken_as_resolved": "26%"}, "refractive index": {"bar": "missed, with an error in a change of 4.1% among films, against a bar of 3.5% and 19% for predicting no change", "least_change_taken_as_resolved": "7%"}, "dielectric constant κ": {"bar": "missed, with an error in a change of 37% (45% among films), against a bar of 15% and 90% for predicting no change", "least_change_taken_as_resolved": "57%"}, "Tauc gap": {"bar": "missed, with an error in a change of 23%, against a bar of 9% and 39% for predicting no change", "least_change_taken_as_resolved": "26%"}, "mean bond length": {"bar": "missed, with an error in a change of 2.7% among films, against a bar of 2% and 22% for predicting no change", "least_change_taken_as_resolved": "4%"}, "mean coordination number": {"bar": "missed, with an error in a change of 13% (15% among films), against a bar of 10% and 69% for predicting no change", "least_change_taken_as_resolved": "17%"}}}, "atoms_in_the_cell": {"Ca": 15, "O": 63, "Si": 24}, "density_g_per_cm3": 2.705, "mean_coordination": 4.846, "mean_bond_length_angstrom": 2.003, "formation_energy_ev_per_atom": -3.135, "static_dielectric_constant": 8.334, "refractive_index": 1.604, "tauc_gap_ev": 6.554, "electronic_dielectric_constant": 2.533, "hse06_gap_between_levels_at_gamma_ev": 5.612, "failures": ["It gave no elastic constants. They came out unstable, which this method's noise can cause."], "structure_from_the_learned_potential": {"cubic_cell_side_angstrom": 11.214, "positions_angstrom": {"Ca": [[2.788, 3.954, 2.01], [9.647, 4.387, 3.092], [9.642, 3.765, 6.641], [4.702, 0.758, 6.839], [4.4, 8.973, 7.384], [9.667, 10.112, 10.611], [8.343, 7.386, 8.873], [3.465, 1.874, 10.325], [7.877, 0.439, 5.516], [9.867, 2.402, 9.796], [11.196, 5.212, 11.012], [1.273, 8.157, 8.93], [3.152, 1.683, 4.146], [6.055, 3.369, 4.822], [4.917, 6.498, 10.197]], "O": [[9.193, 4.261, 11.2], [10.945, 4.36, 4.952], [6.266, 10.292, 7.098], [5.334, 9.868, 2.399], [0.177, 10.852, 6.666], [2.62, 6.3, 2.038], [1.553, 10.281, 2.084], [2.231, 1.782, 2.045], [2.18, 9.118, 7.061], [6.173, 1.585, 0.968], [5.912, 7.211, 8.225], [0.225, 5.38, 2.084], [1.138, 9.711, 4.635], [6.951, 8.196, 0.917], [3.584, 8.568, 9.571], [1.514, 5.768, 9.264], [6.757, 2.051, 6.523], [7.014, 7.106, 4.991], [4.075, 11.123, 8.884], [1.696, 4.853, 6.688], [7.765, 10.666, 1.496], [7.075, 0.841, 8.834], [2.728, 0.205, 5.841], [4.559, 6.896, 6.038], [7.409, 9.993, 3.972], [4.385, 3.506, 0.351], [8.349, 6.061, 1.638], [0.446, 0.606, 0.428], [3.051, 8.551, 3.254], [10.821, 2.135, 2.48], [6.843, 4.062, 1.301], [0.708, 9.283, 10.898], [0.594, 7.947, 2.696], [2.243, 3.724, 4.232], [2.854, 10.84, 11.082], [7.029, 5.828, 10.498], [6.36, 5.104, 6.469], [10.424, 8.963, 8.407], [9.351, 7.689, 11.009], [2.683, 3.343, 8.578], [11.178, 3.797, 8.461], [0.918, 3.189, 0.32], [4.465, 7.836, 1.046], [5.292, 9.973, 10.982], [9.73, 10.951, 3.26], [10.428, 0.334, 9.033], [9.041, 8.54, 2.349], [5.414, 0.459, 4.479], [4.17, 3.015, 6.262], [8.761, 1.178, 0.001], [8.769, 6.106, 6.872], [8.156, 3.22, 8.428], [8.061, 4.636, 4.694], [8.786, 10.68, 7.239], [5.179, 9.03, 4.86], [1.48, 6.196, 4.406], [5.293, 2.734, 8.596], [4.906, 3.089, 2.87], [9.47, 1.896, 4.824], [8.234, 1.787, 2.581], [4.356, 5.157, 8.094], [7.727, 9.507, 9.348], [4.923, 6.766, 3.401]], "Si": [[7.723, 5.807, 5.734], [1.395, 4.493, 8.259], [1.532, 9.162, 3.217], [10.344, 10.48, 7.85], [7.834, 5.003, 0.399], [6.907, 2.303, 8.127], [5.622, 9.063, 1.032], [0.803, 1.935, 1.33], [1.112, 6.434, 2.859], [1.371, 10.461, 0.484], [5.758, 10.235, 3.914], [3.763, 7.379, 2.443], [7.719, 1.088, 1.152], [7.402, 10.561, 8.219], [8.474, 7.599, 1.115], [9.659, 1.386, 3.342], [3.922, 10.065, 10.075], [4.104, 3.556, 7.754], [1.605, 10.281, 6.109], [5.354, 6.099, 7.24], [5.454, 7.438, 4.777], [8.517, 9.99, 2.767], [1.291, 4.689, 5.093], [5.559, 3.068, 1.384]]}}, "structure_relaxed_by_dft": {"cubic_cell_side_angstrom": 11.192, "positions_angstrom": {"Ca": [[2.777, 3.951, 2.006], [9.622, 4.37, 3.081], [9.611, 3.706, 6.615], [4.701, 0.775, 6.831], [4.386, 8.953, 7.352], [9.639, 10.089, 10.609], [8.35, 7.37, 8.844], [3.412, 1.88, 10.294], [7.847, 0.435, 5.51], [9.873, 2.402, 9.801], [11.163, 5.228, 10.995], [1.256, 8.123, 8.907], [3.146, 1.686, 4.137], [6.05, 3.359, 4.812], [4.942, 6.524, 10.177]], "O": [[9.191, 4.24, 0.004], [10.919, 4.349, 4.949], [6.256, 10.269, 7.077], [5.326, 9.873, 2.386], [0.186, 10.852, 6.67], [2.61, 6.294, 2.031], [1.568, 10.273, 2.086], [2.216, 1.782, 2.041], [2.17, 9.09, 7.047], [6.138, 1.55, 0.982], [5.915, 7.221, 8.201], [0.216, 5.37, 2.084], [1.122, 9.712, 4.63], [6.929, 8.169, 0.906], [3.577, 8.553, 9.542], [1.468, 5.752, 9.238], [6.758, 2.057, 6.525], [7.018, 7.093, 4.982], [4.056, 11.117, 8.85], [1.716, 4.847, 6.67], [7.759, 10.622, 1.481], [7.023, 0.836, 8.833], [2.739, 0.202, 5.835], [4.558, 6.872, 6.014], [7.4, 9.969, 3.962], [4.357, 3.484, 0.351], [8.311, 6.031, 1.641], [0.429, 0.595, 0.434], [3.046, 8.538, 3.264], [10.783, 2.139, 2.465], [6.83, 4.021, 1.286], [0.703, 9.249, 10.886], [0.586, 7.945, 2.689], [2.238, 3.722, 4.215], [2.843, 10.824, 11.05], [7.027, 5.804, 10.463], [6.373, 5.097, 6.468], [10.393, 8.947, 8.387], [9.344, 7.65, 10.988], [2.674, 3.348, 8.561], [11.151, 3.753, 8.402], [0.899, 3.181, 0.297], [4.444, 7.846, 1.031], [5.292, 9.969, 10.939], [9.733, 10.916, 3.239], [10.418, 0.334, 9.044], [9.019, 8.496, 2.35], [5.424, 0.474, 4.482], [4.169, 3.028, 6.246], [8.735, 1.18, 11.191], [8.788, 6.096, 6.861], [8.15, 3.214, 8.444], [8.055, 4.611, 4.69], [8.767, 10.696, 7.244], [5.173, 9.014, 4.846], [1.472, 6.197, 4.404], [5.281, 2.744, 8.584], [4.887, 3.082, 2.872], [9.46, 1.875, 4.829], [8.202, 1.751, 2.594], [4.353, 5.166, 8.085], [7.714, 9.485, 9.342], [4.934, 6.761, 3.371]], "Si": [[7.735, 5.795, 5.726], [1.38, 4.475, 8.23], [1.529, 9.155, 3.217], [10.323, 10.474, 7.845], [7.817, 4.971, 0.392], [6.892, 2.307, 8.135], [5.615, 9.064, 1.018], [0.789, 1.935, 1.321], [1.103, 6.43, 2.854], [1.369, 10.437, 0.486], [5.75, 10.223, 3.905], [3.757, 7.376, 2.43], [7.691, 1.07, 1.151], [7.378, 10.544, 8.216], [8.449, 7.564, 1.11], [9.642, 1.373, 3.34], [3.916, 10.053, 10.041], [4.098, 3.569, 7.741], [1.605, 10.267, 6.104], [5.36, 6.096, 7.227], [5.456, 7.422, 4.758], [8.513, 9.955, 2.76], [1.287, 4.686, 5.083], [5.534, 3.043, 1.381]]}}, "run_times": ["melt and quench on the learned potential PET-MAD-S 1.6 (with VASP's single points, to correct its pressure), 6 runs (99 to 102 atoms): 5,402 to 8,675 s each on 4 vCPUs (AMD EPYC).", "r²SCAN+rVV10 relaxation in VASP, 6 runs (99 to 102 atoms): 236 to 1,159 s each on 16 vCPUs (AMD EPYC, Intel Xeon).", "r²SCAN response to a field in VASP, 4 runs (99 to 102 atoms): 1,653 to 2,050 s each on 16 vCPUs (AMD EPYC).", "r²SCAN+rVV10 force constants in VASP, 4 runs (99 to 102 atoms): 532 to 876 s each on 16 vCPUs (AMD EPYC).", "r²SCAN+rVV10 elastic constants in VASP, 5 runs (99 to 102 atoms): 711 to 1,221 s each on 16 vCPUs (AMD EPYC, Intel Xeon).", "HSE06 levels in VASP, 4 runs (99 to 102 atoms): 136 to 216 s each on 16 vCPUs (AMD EPYC, Intel Xeon).", "r²SCAN optical spectrum in VASP, 4 runs (99 to 102 atoms): 484 to 942 s each on 16 vCPUs (AMD EPYC, Intel Xeon).", "r²SCAN+rVV10 elastic constants in VASP, with no result: 933 s on 16 vCPUs (AMD EPYC)."]}